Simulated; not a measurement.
{"formula": "Sn3Se", "space_group": "Pmm2", "property": "relaxed structure and formation energy", "method": {"name": "r²SCAN+rVV10", "program": "dft", "known_error": "On compounds with a large volume per atom in our tests, it missed measured formation enthalpies by 0.06 eV per atom and volumes by 1.7% on average. Its competing phases and elements may have used one too. Put on one zero, their energies agreed within 0.13 meV per atom in nine of ten, but about one magnetic run in fifty ended in another state."}, "notes": ["A learned potential took the relaxation's first steps, and DFT finished it. No distortion of lower symmetry was looked for, except any that an order of spins or orbitals brings, so the crystal may be unstable against one.", "The values with spin–orbit coupling rest on a further run, with no atom moved. All the others leave it out.", "The hull is built from a list of measured and predicted phases of these elements, in the same method. Most of those were relaxed by a learned potential and then loosely by DFT, which in a few left the potential's cell as it was.", "The states at the Fermi level are averaged over about 0.1 eV.", "A label such as Sn1 counts that element's sites, in the structure's order.", "The formation energy is relative to grey Sn and trigonal Se."], "structure": {"cell": {"a": 4.231, "b": 6.03, "c": 4.282}, "sites": [["Sn", "1a", 0, 0, 0], ["Sn", "1b", 0, 0.5, 0.0594], ["Sn", "1c", 0.5, 0, 0.5052], ["Se", "1d", 0.5, 0.5, 0.4963]], "relaxed_in": "r²SCAN+rVV10", "before_relaxation": {"source": "a calculated one from the Alexandria database", "space_group": "Pmm2", "cell": {"a": 4.313, "b": 6.037, "c": 4.373}, "sites": [["Sn", "1a", 0, 0, 0], ["Sn", "1b", 0, 0.5, 0.1004], ["Sn", "1c", 0.5, 0, 0.5132], ["Se", "1d", 0.5, 0.5, 0.5192]]}}, "values": {"formation_energy_eV_per_atom": -0.164, "energy_above_hull_meV_per_atom": 75, "cohesive_energy_eV_per_atom": 3.44, "band_gap_eV": 0.0, "states_at_fermi_level_per_eV_per_atom": 0.35, "unenhanced_sommerfeld_coefficient_mJ_per_K2_per_mol_of_atoms": 0.83, "density_g_per_cm3": 6.61, "volume_Å3_per_atom": 27.31, "magnetic_order": "none", "formation_energy_with_spin_orbit_eV_per_atom": -0.159, "band_gap_with_spin_orbit_eV": 0.0, "states_at_fermi_level_with_spin_orbit_per_eV_per_atom": 0.36, "dimensions_of_bonding": 3, "is_polar": true, "nearest_neighbours_Å": {"Sn–Se": 2.82, "Sn–Sn": 2.99}, "neighbours": {"Sn1": "6 Sn (2 at 2.99 and 4 at 3.03 Å) [octahedron, angles 87 to 93°]", "Sn2": "4 Se (2 at 2.82 and 2 at 3.21 Å) and 2 Sn at 3.03 Å [SnSe₄, flat, with angles of 83, 90, 97 and 173°]", "Sn3": "4 Sn (2 at 2.99 and 2 at 3.03 Å) and 2 Se at 3.02 Å", "Se": "6 Sn (2 at 2.82, 2 at 3.02 and 2 at 3.21 Å) [SeSn₆ octahedron, uneven bonds, angles 83 to 97°]"}, "lowest_mixture_of_other_formulas": [{"formula": "SnSe", "space_group": "Pnma", "share_of_atoms": 0.5, "formation_energy_eV_per_atom": -0.478, "structure_is_from": "the Materials Project"}, {"formula": "Sn", "share_of_atoms": 0.5}], "energy_above_that_mixture_meV_per_atom": 75}, "notes_on_the_results": {"notes": ["Another structure of this formula, one from the Materials Project in space group Fm-3m, lies 275 meV per atom above the crystal.", "No moments survive from a start with parallel spins."]}, "run_times": {"relaxation_and_ground_state": ["The learned potential PET-MAD, first guess at the structure, which DFT may not use (4 atoms): 12 s on 4 vCPUs (AMD EPYC).", "r²SCAN+rVV10 single point, 3 runs (4 atoms): from 7 s (280 k-points, light settings) to 13 s (280 k-points, spin-polarised, light settings) on 4 vCPUs (AMD EPYC), summing to 32 s.", "r²SCAN+rVV10 relaxation (4 atoms, 350 k-points, 6 steps): 19 s on 4 vCPUs (AMD EPYC).", "r²SCAN+rVV10 relaxation (4 atoms, 1,936 k-points, 6 steps): 28 s on 16 vCPUs (AMD EPYC).", "r²SCAN+rVV10 single point with band energies (4 atoms, 392 k-points, bands at 345 k-points): 9 s on 16 vCPUs (AMD EPYC).", "r²SCAN+rVV10 single point with density of states (4 atoms, 1,372 k-points): 12 s on 16 vCPUs (AMD EPYC).", "r²SCAN+rVV10+SOC single point with density of states (4 atoms, 1,372 k-points): 46 s on 16 vCPUs (AMD EPYC).", "Together these used 30 vCPU-minutes."]}}